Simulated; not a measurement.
{"material": "amorphous Sn₅₉In₂₇Ga₁₄ oxide", "nominal_atomic_percent": {"Ga": 5.01, "In": 9.66, "O": 64.22, "Sn": 21.11}, "how_its_cells_were_made": "The learned potential PET-MAD-S 1.6 cooled 6 melts of about 100 atoms (starting temperature 3400 to 3700 K) at 75 to 81 K/ps, with its pressure corrected to DFT's, to 45% of their starting temperature, and then to 300 K in a few ps. VASP, in r²SCAN+rVV10 without spin, then relaxed each glass's atoms and volume at 0 K. Springs kept the hot anions from pairing. So fast a quench leaves more disorder than a real glass has, and the composition may really crystallise or unmix.", "cell": "Number 2 of 6. One cell's values scatter about the glass's.", "atoms_in_the_cell": {"Ga": 5, "In": 9, "O": 63, "Sn": 21}, "structure": {"method": "A learned potential's quench, last relaxed in r²SCAN+rVV10 by our DFT code.", "cubic_cell_side_angstrom": 10.749, "positions_angstrom": {"Ga": [[2.7, 6.48, 6.78], [5.35, 5.73, 4.93], [9.74, 8.51, 9.46], [7.79, 9.83, 6.19], [0.59, 0.66, 5.57]], "In": [[8.43, 1.95, 0.86], [10.07, 3.25, 6.16], [4.62, 5.75, 9.63], [5.18, 2.8, 10.73], [8.64, 5.64, 4.56], [1.91, 7.93, 9.56], [1.55, 2.06, 3.0], [1.95, 5.15, 1.03], [6.7, 2.77, 3.83]], "O": [[9.79, 7.34, 4.15], [10.24, 10.37, 9.31], [5.55, 9.45, 0.17], [2.59, 7.01, 3.42], [8.67, 8.51, 7.1], [3.0, 8.17, 7.72], [10.49, 1.36, 3.99], [3.14, 6.78, 0.35], [3.38, 4.01, 10.47], [2.07, 0.21, 4.0], [4.92, 0.25, 2.55], [9.32, 6.02, 6.57], [2.26, 9.89, 10.3], [8.35, 3.16, 8.24], [6.95, 6.39, 5.53], [10.28, 0.9, 1.31], [5.73, 6.71, 0.71], [0.4, 9.21, 2.75], [8.47, 10.0, 4.5], [9.94, 1.19, 6.76], [0.41, 6.02, 2.22], [10.39, 4.45, 4.5], [7.5, 0.15, 7.63], [6.19, 9.29, 5.49], [8.28, 6.67, 1.46], [6.18, 4.52, 10.32], [2.49, 4.95, 5.56], [1.96, 1.7, 9.02], [3.6, 2.4, 3.86], [7.95, 8.75, 9.91], [10.16, 2.21, 9.86], [5.28, 3.86, 5.5], [2.23, 1.19, 1.2], [0.56, 9.55, 5.58], [7.91, 3.32, 5.63], [3.67, 1.18, 6.3], [2.69, 5.78, 8.54], [6.04, 1.01, 4.73], [0.18, 4.11, 7.86], [0.24, 7.84, 8.23], [7.86, 0.95, 2.67], [8.65, 9.2, 1.88], [4.77, 10.28, 8.09], [7.55, 4.58, 3.21], [1.34, 7.08, 5.57], [0.67, 4.62, 10.29], [3.68, 9.32, 5.04], [4.45, 0.99, 10.26], [6.14, 8.09, 8.11], [8.62, 6.15, 9.21], [6.09, 8.43, 2.71], [0.03, 7.92, 0.13], [3.23, 9.0, 2.16], [3.44, 3.34, 7.7], [6.39, 2.94, 1.66], [6.06, 5.32, 7.87], [8.73, 3.98, 0.52], [5.02, 5.72, 3.13], [4.34, 6.82, 5.99], [1.33, 2.39, 5.69], [5.67, 2.28, 8.43], [1.95, 4.07, 2.78], [7.57, 0.86, 10.06]], "Sn": [[9.03, 1.15, 8.56], [3.87, 1.32, 8.28], [10.05, 7.62, 2.03], [3.73, 10.47, 0.92], [4.69, 8.68, 6.74], [6.59, 3.51, 7.19], [4.04, 0.51, 4.42], [1.91, 3.84, 8.89], [3.24, 3.14, 5.7], [1.25, 5.54, 4.04], [9.57, 4.38, 9.44], [10.36, 7.79, 6.27], [7.09, 8.24, 0.93], [0.85, 0.69, 10.46], [9.67, 10.64, 2.95], [1.94, 8.88, 4.04], [6.46, 10.04, 9.2], [7.11, 4.98, 1.3], [4.27, 7.29, 2.17], [7.57, 6.69, 7.53], [6.64, 10.18, 3.53]]}}, "density": {"method": "The volume that VASP's r²SCAN+rVV10 gave after the learned potential's quench.", "known_error": "It was 4% from the measured density (root mean square) in 45 oxide glasses and dense films.", "g_per_cm3": 6.53}, "thermal_conductivity": {"method": "Calculated by the harmonic theory of Allen and Feldman, in r²SCAN+rVV10 without spin, by our plane-wave PAW DFT code. That relaxed the cell's atoms again at its volume, to 0.003 eV/Å, and found its force constants by perturbation theory, at 500 eV and Γ. They were interpolated to 4×4×4 wavevectors, with the long-ranged forces of the Born charges. A mode's diffusivity sums its couplings to the others by the heat flux, and we gave that sum's delta function a Gaussian's standard deviation of 1.1 meV, which is four spacings of the lower half of the modes. The modes have Bose–Einstein statistics, and the structure is frozen at every temperature. Anharmonicity, the long free paths of sound waves, any electrons' heat and a film's interfaces are left out.", "known_error": "It usually reads low, and it failed its check on films. For about 55 bulk oxide glasses at room temperature, it gave a median 0.8 of the measured value, and 0.65 to 1.1 for eight in ten. About a quarter of those were measured as diffusivities, which we multiplied by our own heat capacities. For 19 oxide and nitride films the median was 0.8 too, but that range was 0.5 to 1.6, and it predicted the changes between one laboratory's films no better than assuming none. In–Zn and In–Ga–Zn oxides read 0.45 to 0.75, and no oxide of Hf or Zr could be checked. Other temperatures are nearly unchecked, and the cold values can be much lower still, as Si₃N₄'s was at 100 K.", "at_300_k_w_per_m_k": 0.824, "along_x_y_and_z_at_300_k_w_per_m_k": [0.86, 0.801, 0.812], "by_temperature_w_per_m_k": {"100 K": 0.438, "150 K": 0.59, "200 K": 0.696, "250 K": 0.771, "300 K": 0.824, "400 K": 0.89, "500 K": 0.926, "600 K": 0.947}}, "dielectric_response": {"method": "Perturbation theory in r²SCAN+rVV10 by our DFT code, on a shifted 2×2×2 mesh, with the ions' part from the harmonic modes at Γ. One soft mode can dominate that part in a cell.", "known_error": "These weren't themselves checked against measurements. In 356 oxide cells both constants were a median 2% above those of a method in VASP, whose static constant erred by about 25% against measured oxides. That one was 1.6 to 1.8 times too high for five of nine films with much La or Zr, and only 0.4 to 0.6 of the four highest measured constants, those of Nb₂O₅, SrTa₂O₆, LaLuO₃ and a bismuth borate.", "electronic_dielectric_constant": 4.25, "static_dielectric_constant": 13.9, "mean_born_charges_e": {"Ga": 3.05, "In": 3.35, "O": -2.1, "Sn": 4.13}}, "run_times": ["r²SCAN+rVV10 relaxation, perturbation theory with a field and Allen–Feldman sums in our DFT code (98 atoms): 624 s on 16 vCPUs (AMD EPYC)."]}